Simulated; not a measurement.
{"formula": "LiAc2NbO6", "space_group": "P2_1/c", "property": "Bader charges", "method": {"name": "r²SCAN, with Bader's analysis of the density", "program": "our DFT code", "known_error": "In our tests on over 100 crystals, our DFT code's and VASP's mean charges of an element differed by 0.01 e in the median, and by about 0.3 e at most, in perchlorates, where our DFT code's match a calculation with all the electrons."}, "notes": ["A Bader charge is not an oxidation state: in a salt it's usually smaller, and in an alloy it also counts how the atoms share the space.", "Our own script averages the atoms' charges, and gives any maximum of the density on a bond between two like atoms of a non-metal or metalloid to those atoms.", "The values leave out spin–orbit coupling.", "The remaining notes are on the crystal's structure and ground state.", "In a wide-gap oxide of Ti, V, Nb, Ta, Mo or W, the gap in r²SCAN is typically 0 to 15% below the measured edge of absorption, by our tests."], "structure": {"cell": {"a": 5.753, "b": 5.764, "c": 9.936, "beta": 125.39}, "sites": [["Li", "2a", 0, 0, 0], ["Ac", "4e", 0.2436, 0.0321, 0.7488], ["Nb", "2d", 0.5, 0, 0.5], ["O", "4e", 0.1904, 0.2052, 0.463], ["O", "4e", 0.2568, 0.7256, 0.4601], ["O", "4e", 0.333, 0.0172, 0.2603]], "relaxed_in": "r²SCAN", "starting_structure": "a calculated one from the Alexandria database"}, "values": {"mean_charges_e": {"Li": 0.91, "Ac": 2.29, "Nb": 2.79, "O": -1.38}, "mean_basin_volumes_Å3": {"Li": 3.1, "Ac": 20.6, "Nb": 8.6, "O": 13.6}}, "ground_state": {"method": "r²SCAN", "program": "our DFT code", "energy_above_hull_meV_per_atom": 0, "magnetic_order": "none"}, "run_times": {"this_property": ["Our DFT code, r²SCAN single point with Bader charges (20 atoms, 150 k-points): 9 s on 16 vCPUs (AMD EPYC)."]}}